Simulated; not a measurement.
{"material": "amorphous Hf₈₄Al₁₀La₆ oxide", "family": "amorphous high-κ oxides", "design": {"base": "Hf", "second": "La", "second_percent": 6, "third": "Al", "third_percent": 10, "fourth": null, "fourth_percent": 0, "nitrogen": 0}, "nominal_atomic_percent": {"Al": 3.42, "Hf": 28.77, "La": 2.05, "O": 65.75}, "method": "One cell of this glass, which learned potentials quenched from the melt and DFT then relaxed. One cell's values scatter about the glass's. Springs kept the hot anions from pairing. So fast a quench leaves more disorder than a real glass has, and the composition may really crystallise or unmix. VASP then calculated the cells in r²SCAN+rVV10 at one k-point, without spin. A cell counts as relaxed if no force is over 0.15 eV/Å. A learned potential proposes how the ions follow a strain or a field, and directions in which it slides are pinned. That can leave one cell's modulus a fifth too high. The moduli are Voigt's averages, an upper bound. Neighbours are counted within 1.32 times the cation's usual distance to its three nearest anions, and their means are over the cations. The mean bond length averages each kind of bond's median. The formation energy is from the elements' crystals and molecules, whose runs had their own cutoff and k-meshes, with no correction. The electrons' responses are plain r²SCAN's. The spectrum is of independent electrons on a finer mesh, with the empty bands raised by HSE06's shift. Tauc's line is fitted where α is 30,000 to 200,000 per cm, and no gap is given where it ends well below the cells' lowest transitions. The index is at 633 nm, from ε∞ in a finite field, with that spectrum's dispersion.", "check_against_measurements": {"summary": "Against measurements on dense films and bulk glasses of oxides and oxynitrides, this method's mean error, and its root-mean-square error in a change, were: density 1% low and 5% (45 cases); Young's modulus 18% low and 21% (29 cases); index 1% high and 3% (34 cases); dielectric constant κ 3% low and 37% (76 cases); Tauc gap 13% low and 23% (31 cases, and 1 with no value). Over amorphous materials of all sorts, they were 1% high and 2% for 50 bond lengths, and 1% high and 13% for 53 coordination numbers. No formation energy or thermal conductivity was compared.", "properties": {"density": {"bar": "met", "least_change_taken_as_resolved": "12%"}, "Young's modulus": {"bar": "missed, with an error in a change of 21% (23% among films), against a bar of 11% and 64% for predicting no change", "least_change_taken_as_resolved": "26%"}, "refractive index": {"bar": "missed, with an error in a change of 4.1% among films, against a bar of 3.5% and 19% for predicting no change", "least_change_taken_as_resolved": "7%"}, "dielectric constant κ": {"bar": "missed, with an error in a change of 37% (45% among films), against a bar of 15% and 90% for predicting no change", "least_change_taken_as_resolved": "57%"}, "Tauc gap": {"bar": "missed, with an error in a change of 23%, against a bar of 9% and 39% for predicting no change", "least_change_taken_as_resolved": "26%"}, "mean bond length": {"bar": "missed, with an error in a change of 2.7% among films, against a bar of 2% and 22% for predicting no change", "least_change_taken_as_resolved": "4%"}, "mean coordination number": {"bar": "missed, with an error in a change of 13% (15% among films), against a bar of 10% and 69% for predicting no change", "least_change_taken_as_resolved": "17%"}}}, "atoms_in_the_cell": {"Al": 4, "Hf": 28, "La": 2, "O": 65}, "density_g_per_cm3": 9.032, "youngs_modulus_gpa": 146.606, "mean_coordination": 6.471, "mean_bond_length_angstrom": 2.113, "formation_energy_ev_per_atom": -3.692, "static_dielectric_constant": 19.5, "refractive_index": 2.082, "tauc_gap_ev": 5.697, "bulk_modulus_gpa": 119.691, "shear_modulus_gpa": 56.567, "electronic_dielectric_constant": 4.218, "hse06_gap_between_levels_at_gamma_ev": 5.45, "failures": [], "structure_from_the_learned_potential": {"cubic_cell_side_angstrom": 10.586, "positions_angstrom": {"Al": [[3.718, 10.344, 1.98], [9.269, 2.363, 6.927], [2.04, 1.817, 7.95], [6.061, 9.004, 2.619]], "Hf": [[2.425, 0.449, 5.219], [3.474, 4.008, 5.019], [5.811, 2.358, 6.517], [3.621, 7.854, 4.134], [8.435, 7.97, 5.057], [2.602, 7.782, 7.355], [0.39, 3.045, 4.496], [10.372, 7.1, 9.401], [2.28, 10.017, 9.732], [10.312, 9.946, 7.485], [6.065, 4.025, 0.344], [7.731, 8.539, 9.863], [4.06, 4.351, 8.385], [6.003, 2.069, 3.127], [1.054, 0.92, 2.354], [5.318, 0.814, 9.443], [2.98, 5.895, 1.579], [8.154, 4.76, 8.578], [0.832, 4.51, 7.683], [5.995, 9.934, 5.659], [2.421, 2.782, 0.308], [0.176, 8.459, 1.756], [4.652, 7.953, 0.012], [8.872, 0.556, 4.059], [5.764, 6.746, 7.374], [6.079, 5.588, 3.046], [8.252, 4.683, 5.275], [0.552, 6.467, 4.409]], "La": [[9.727, 4.544, 1.313], [8.683, 1.181, 0.276]], "O": [[9.244, 9.8, 5.658], [1.02, 0.558, 8.616], [5.011, 6.172, 1.197], [2.448, 10.19, 3.335], [4.741, 2.378, 4.723], [7.381, 5.046, 1.587], [3.627, 9.019, 8.618], [1.568, 9.784, 1.029], [6.003, 7.875, 9.031], [3.205, 1.284, 9.437], [6.112, 5.036, 9.038], [7.868, 1.579, 2.54], [1.123, 6.46, 7.884], [8.093, 3.464, 10.179], [5.341, 0.141, 2.718], [0.621, 1.847, 0.451], [9.889, 7.826, 3.445], [6.016, 1.965, 0.378], [9.146, 8.518, 8.275], [6.869, 8.308, 6.379], [9.093, 2.424, 5.141], [1.041, 8.666, 8.832], [3.975, 4.138, 10.458], [4.104, 9.727, 5.116], [1.879, 7.154, 2.823], [1.999, 7.441, 5.384], [3.02, 1.427, 1.638], [2.693, 4.497, 6.839], [0.119, 6.676, 0.781], [5.738, 0.395, 7.328], [5.197, 2.611, 8.471], [2.04, 3.394, 8.902], [2.304, 2.4, 4.208], [10.45, 2.59, 2.656], [9.811, 4.789, 3.905], [9.504, 8.838, 0.23], [6.779, 3.894, 4.224], [8.374, 6.524, 9.603], [5.227, 3.705, 2.234], [3.935, 5.605, 3.709], [5.632, 7.613, 3.726], [4.137, 8.574, 2.145], [3.226, 1.623, 6.681], [9.904, 10.388, 2.333], [4.281, 10.041, 0.197], [9.557, 4.259, 6.961], [7.445, 5.768, 6.866], [7.154, 10.468, 9.698], [9.794, 6.744, 5.84], [9.184, 0.96, 7.928], [0.648, 2.511, 6.787], [10.25, 4.916, 9.331], [6.573, 8.471, 1.006], [7.568, 3.079, 7.142], [5.06, 4.348, 6.48], [4.332, 7.386, 6.124], [7.643, 6.287, 4.193], [0.414, 0.84, 4.442], [7.434, 9.451, 3.823], [1.562, 9.719, 6.464], [1.739, 4.361, 1.388], [6.879, 1.079, 5.036], [3.923, 6.368, 8.38], [1.538, 4.734, 4.733], [2.796, 7.214, 0.15]]}}, "structure_relaxed_by_dft": {"cubic_cell_side_angstrom": 10.57, "positions_angstrom": {"Al": [[3.702, 10.304, 1.961], [9.252, 2.359, 6.917], [2.041, 1.829, 7.939], [6.052, 8.975, 2.62]], "Hf": [[2.431, 0.467, 5.215], [3.456, 4.003, 5.017], [5.789, 2.351, 6.493], [3.593, 7.858, 4.118], [8.431, 7.95, 5.066], [2.606, 7.778, 7.339], [0.369, 3.046, 4.491], [10.367, 7.092, 9.381], [2.28, 10.005, 9.719], [10.299, 9.941, 7.472], [6.064, 4.024, 0.343], [7.725, 8.514, 9.852], [4.067, 4.353, 8.383], [5.966, 2.057, 3.106], [1.065, 0.936, 2.36], [5.318, 0.806, 9.421], [2.983, 5.867, 1.565], [8.154, 4.744, 8.56], [0.843, 4.515, 7.628], [5.983, 9.91, 5.634], [2.433, 2.771, 0.297], [0.186, 8.448, 1.767], [4.649, 7.921, 10.566], [8.854, 0.56, 4.048], [5.763, 6.733, 7.349], [6.062, 5.58, 3.045], [8.22, 4.659, 5.265], [0.548, 6.458, 4.396]], "La": [[9.714, 4.539, 1.289], [8.681, 1.166, 0.292]], "O": [[9.227, 9.8, 5.655], [1.029, 0.563, 8.596], [5.015, 6.157, 1.182], [2.45, 10.167, 3.337], [4.705, 2.366, 4.699], [7.372, 5.038, 1.597], [3.633, 9.024, 8.593], [1.59, 9.767, 1.042], [6.005, 7.866, 9.008], [3.206, 1.291, 9.418], [6.111, 5.028, 9.023], [7.834, 1.557, 2.532], [1.148, 6.456, 7.885], [8.083, 3.456, 10.177], [5.32, 0.108, 2.729], [0.64, 1.837, 0.45], [9.857, 7.822, 3.449], [5.978, 1.958, 0.396], [9.139, 8.509, 8.266], [6.854, 8.291, 6.374], [9.061, 2.411, 5.133], [1.043, 8.663, 8.812], [3.963, 4.149, 10.457], [4.08, 9.715, 5.133], [1.858, 7.134, 2.812], [1.986, 7.445, 5.372], [3.036, 1.417, 1.63], [2.723, 4.51, 6.847], [0.117, 6.663, 0.78], [5.724, 0.392, 7.309], [5.202, 2.613, 8.466], [2.034, 3.404, 8.886], [2.28, 2.409, 4.162], [10.391, 2.57, 2.649], [9.794, 4.788, 3.896], [9.506, 8.83, 0.228], [6.746, 3.867, 4.212], [8.369, 6.508, 9.589], [5.208, 3.717, 2.225], [3.907, 5.592, 3.694], [5.61, 7.606, 3.734], [4.12, 8.532, 2.13], [3.234, 1.672, 6.662], [9.903, 10.369, 2.339], [4.277, 10.017, 0.191], [9.544, 4.248, 6.923], [7.451, 5.757, 6.857], [7.148, 10.449, 9.694], [9.799, 6.742, 5.849], [9.174, 0.971, 7.938], [0.652, 2.496, 6.762], [10.236, 4.903, 9.284], [6.576, 8.446, 1.009], [7.553, 3.075, 7.126], [5.067, 4.349, 6.457], [4.32, 7.372, 6.109], [7.616, 6.274, 4.205], [0.416, 0.845, 4.442], [7.42, 9.426, 3.829], [1.562, 9.719, 6.45], [1.727, 4.339, 1.399], [6.848, 1.084, 5.014], [3.938, 6.375, 8.385], [1.502, 4.724, 4.833], [2.784, 7.196, 0.141]]}}, "run_times": ["melt and quench on the learned potential PET-MAD-S 1.6 (with VASP's single points, to correct its pressure), 6 runs (97 to 102 atoms): 3,452 to 8,901 s each on 4 vCPUs (AMD EPYC, Intel Xeon).", "r²SCAN+rVV10 relaxation in VASP, 6 runs (97 to 102 atoms): 358 to 1,126 s each on 16 vCPUs (AMD EPYC).", "r²SCAN response to a field in VASP, 4 runs (97 to 102 atoms): 2,144 to 2,527 s each on 16 vCPUs (AMD EPYC).", "r²SCAN+rVV10 force constants in VASP, 4 runs (97 to 102 atoms): 527 to 1,769 s each on 16 vCPUs (AMD EPYC).", "r²SCAN+rVV10 elastic constants in VASP, 6 runs (97 to 102 atoms): 1,004 to 2,261 s each on 16 vCPUs (AMD EPYC).", "HSE06 levels in VASP, 4 runs (97 to 102 atoms): 323 to 459 s each on 16 vCPUs (AMD EPYC).", "r²SCAN optical spectrum in VASP, 4 runs (97 to 102 atoms): 756 to 1,018 s each on 16 vCPUs (AMD EPYC)."]}